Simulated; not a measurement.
{"formula": "Gd2CuO4", "space_group": "I4/mmm", "property": "relaxed structure and ground state", "method": {"name": "PBE", "program": "dft", "in_general": "The crystal is relaxed with density functional theory in a plane-wave PAW code, using PBE, a GGA functional, with spin. DFT starts from a learned potential's guess (PET-MAD or PET-OMat) where that lies near the starting structure, and from the starting structure too where the guess goes far. A few collinear magnetic orders are tried wherever a moment survives, and the relaxation keeps the starting symmetry unless such an order lowers it. All this is at 0 K, for perfectly ordered crystals, without zero-point energy, spin–orbit coupling, a Hubbard U or long-range dispersion forces.", "caveats": ["The ground state's runs didn't search the filling of the open d or f shell, so a state of lower energy, perhaps with a gap, may have been missed."]}, "structure": {"cell": {"a": 3.908, "c": 11.979}, "sites": [["Gd", "4e", 0, 0, 0.349], ["Cu", "2a", 0, 0, 0], ["O", "4c", 0, 0.5, 0], ["O", "4d", 0, 0.5, 0.25]], "relaxed_in": "PBE", "starting_structure": "a calculated one from the Materials Project", "before_relaxation": {"space_group": "I4/mmm", "cell": {"a": 3.881, "c": 11.863}, "sites": [["Gd", "4e", 0, 0, 0.3501], ["Cu", "2a", 0, 0, 0], ["O", "4c", 0, 0.5, 0], ["O", "4d", 0, 0.5, 0.25]]}}, "values": {"volume_Å3_per_atom": 13.07, "density_g_per_cm3": 8.02, "formation_energy_eV_per_atom": -2.612, "band_gap_eV": 0.0, "magnetic_order": "antiferromagnetic", "net_spin_moment_μB_per_formula_unit": 0.0, "largest_atomic_spin_moment_μB": 6.78}, "notes_on_the_results": {"notes": ["Relaxed Gd₂CuO₄: space group I4/mmm, 7 atoms in the primitive cell, 13.07 Å³ per atom, 8.02 g/cm³", "Neighbours: Gd has 8 O (4 at 2.29 and 4 at 2.66 Å) [GdO₈ cube]. Cu has 4 O at 1.95 Å [CuO₄ square]. O1 has 2 Cu at 1.95 Å (180° apart) and 4 Gd at 2.66 Å. O2 has 4 Gd at 2.29 Å. The shortest Gd–Cu distance is 3.30 Å, Gd–Gd 3.62 Å and Cu–Cu 3.91 Å.", "Formation energy: −2.612 eV per atom, from hcp Gd (space group P6_3/mmc, antiferromagnetic in PBE, unlike the real metal), fcc Cu (space group Fm-3m) and O₂ molecules.", "Magnetism: antiferromagnetic, with no net moment. Spins are opposed in all of the Gd–Gd pairs at 3.62 Å and in all at 3.64 Å. The spins form alternating (001) layers, 2.4 to 3.6 Å apart. The pairs that O bridges at over 140° are Gd–O–Gd at 5.32 Å (180°), all opposed. The moments within atomic spheres, whose radii are about 0.4 of each atom's shortest bond and so grow with it, are Gd ±6.78 μB.", "This is the lowest state found from nine collinear starts. On the structure relaxed from parallel spins, rougher runs with fewer k-points give the states these energies in meV per Gd, by the share of Gd–Gd pairs that are opposed: this order (all at 3.62 Å, all at 3.64 Å and all at 5.32 Å), −7.1; none at 3.62 Å, half at 3.64 Å and all at 5.32 Å, −7.0; none at 3.62 Å, all at 3.64 Å and none at 5.32 Å, −6.2; all at 3.62 Å, half at 3.64 Å and half at 5.32 Å, −5.1; parallel, 0. With the full k-points, and relaxed only where that promised a gain, this state lies 7.4 meV per Gd below parallel spins. This order promised next to none, so its structure is the one to which the parallel start relaxed.", "Band gap (PBE): none, so it is a metal. The density of states at the Fermi level, averaged over about 0.1 eV, is 0.10 per eV per atom."]}, "run_times": {"this_calculation": ["PBE single point, 14 runs (spin-polarised): from 7 s (7 atoms, 243 k-points, light settings) to 42 s (7 atoms, 972 k-points) on 4 vCPUs, summing to 5.5 min.", "PBE relaxation (7 atoms, 400 k-points, spin-polarised, 8 steps): 97 s on 4 vCPUs (Intel Xeon).", "PBE single point with band energies (7 atoms, 972 k-points, bands at 210 k-points, spin-polarised): 13 s on 16 vCPUs (AMD EPYC).", "Together these used 32 vCPU-minutes."]}}